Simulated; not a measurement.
{"formula": "C18H11F", "space_group": "P2_1", "property": "refractive index and optical absorption", "method": {"name": "r²SCAN+rVV10 by independent particles, moved to HSE06's gap, without excitons, local fields, phonons or spin–orbit coupling", "program": "dft", "known_error": "In our tests on three crystals of molecules or rare-gas atoms the refractive index was 6 to 9% too high, partly because their relaxed cells are denser than the measured ones."}, "notes": ["Local fields, which are strong in a molecule or a molecular ion, would lower the index most along its bonds, and can halve the birefringence.", "The onsets rest on HSE06's gap, which is too narrow in such crystals, and leave out excitons, which lower a real edge and so take back much of that error, or reverse it. In our two tests, that gap lay 0.3 and 0.4 eV above the measured edge of absorption.", "Coordinates of k are in the reciprocal axes of the conventional cell."], "caution": "The crystal's structure or ground state is in some doubt; see the notes after the results.", "values": {"refractive_index_at_long_wavelengths": 2.08, "electronic_permittivity": 4.52, "refractive_index_at_589_nm": 2.43, "refractive_index_at_589_nm_by_polarisation": {"at 17° from a": 1.68, "along b": 2.18, "at 26° from c": 3.43}, "birefringence_at_long_wavelengths": 1.103, "birefringence_at_589_nm": 1.744, "abbe_number": null, "onset_of_direct_absorption_at_1_per_μm_eV": 2.34, "onset_above_band_gap_eV": 0.05, "onset_of_direct_absorption_at_10_per_μm_eV": 2.37, "direct_absorption_at_589_nm_per_μm": 0, "efficiency_of_an_ideal_solar_cell_0.5_μm_thick_by_direct_absorption_percent": 15.2}, "structure": {"cell": {"a": 7.322, "b": 5.838, "c": 14.363, "beta": 98.25}, "sites": [["C", "2a", 0.0092, 0, 0.2357], ["C", "2a", 0.0748, 0.4458, 0.8403], ["C", "2a", 0.0967, 0.8952, 0.4032], ["C", "2a", 0.0977, 0.0478, 0.3267], ["C", "2a", 0.1711, 0.3772, 0.928], ["C", "2a", 0.1767, 0.5193, 0.0074], ["C", "2a", 0.189, 0.9989, 0.4839], ["C", "2a", 0.1933, 0.2497, 0.359], ["C", "2a", 0.2121, 0.902, 0.5734], ["C", "2a", 0.2521, 0.2267, 0.4556], ["C", "2a", 0.2652, 0.4493, 0.0946], ["C", "2a", 0.2585, 0.1621, 0.9382], ["C", "2a", 0.2997, 0.9927, 0.6575], ["C", "2a", 0.3495, 0.2362, 0.1015], ["C", "2a", 0.3486, 0.0916, 0.025], ["C", "2a", 0.3517, 0.3883, 0.5131], ["C", "2a", 0.3877, 0.204, 0.673], ["C", "2a", 0.4119, 0.378, 0.6095], ["H", "2a", 0.0327, 0.7281, 0.3994], ["H", "2a", 0.1092, 0.6845, 1], ["H", "2a", 0.1524, 0.7328, 0.5776], ["H", "2a", 0.2164, 0.3973, 0.3168], ["H", "2a", 0.253, 0.0501, 0.8777], ["H", "2a", 0.2681, 0.5573, 0.1562], ["H", "2a", 0.2994, 0.8839, 0.7188], ["H", "2a", 0.3861, 0.5439, 0.4779], ["H", "2a", 0.4171, 0.927, 0.034], ["H", "2a", 0.4458, 0.2399, 0.7455], ["H", "2a", 0.488, 0.5265, 0.6393], ["F", "2a", 0.4366, 0.1662, 0.1856]], "relaxed_in": "r²SCAN+rVV10", "starting_structure": "a measured one from the Crystallography Open Database"}, "ground_state": {"method": "r²SCAN+rVV10", "program": "dft", "energy_above_hull_meV_per_atom": 279, "magnetic_order": "none"}, "notes_on_the_results": {"notes": ["Every transition is moved up by 0.53 eV, which makes the least direct gap 2.34 eV, as in HSE06. The band gap in HSE06 is 2.29 eV, and without phonons nothing is absorbed between the two.", "The transition across r²SCAN+rVV10's least direct gap, at a point near k = (0.5, 0.48, −0.5), is weak: its Kane energy 2|p|²/m is 0.18 eV, as a mean over polarisations. Several states lie at each end, and the Kane energy is summed over those at one end. The first transition at that point whose mean Kane energy is 1 eV or more lies 0.53 eV higher. But absorption is strong just above that gap, so the transition across the least direct gap doesn't describe the edge.", "The polarisations' onsets lie close together: their spread, from where one reaches 1 per μm to where all do, is 0.01 eV.", "Up to 9 eV, the mean ε₂, smoothed by 0.1 eV, has 5 peaks, of which the lowest in energy and the most prominent are 14 at 2.9 eV, 7.3 at 3.8 eV, 3.2 at 5.9 eV and 3.6 at 7.7 eV.", "The mean index rises by 0.3133 from 656 to 486 nm, for an Abbe number of 4.6, which doesn't count, since the crystal absorbs at or near those wavelengths.", "The mean indices, the absorption, its onsets and the efficiency are from n and k averaged over the three principal polarisations, whose permittivities are the eigenvalues of the complex tensor. The electronic permittivity is the mean of those eigenvalues in the static limit, and so needn't be the mean index squared.", "Sunlight (AM1.5G) offers 9.1 mA/cm² above the band gap of 2.29 eV, of which a film 500 nm thick on a mirror, with no reflection at its front, absorbs 8.3. With only the radiative loss of a perfect absorber with that gap, a film's efficiency would be 15.2%.", "The remaining notes are on the crystal's structure and ground state.", "Its volume ends 6% smaller than in the measured structure from which it began. The calculation leaves out thermal and zero-point expansion.", "In our tests on crystals of molecules, so narrow a gap in r²SCAN+rVV10 was typically 25 to 40% narrower than HSE06's, which may itself be too narrow."]}, "run_times": {"this_property": ["HSE06 single point with band energies (60 atoms, 18 k-points, bands at 9 k-points): 65 s on 32 vCPUs (Intel Xeon).", "r²SCAN+rVV10 single point with independent-particle optics (60 atoms, 32 k-points, 16-point k-mesh for the optics, 236 bands, k·p interpolation between the k-points): 41 s on 16 vCPUs (Intel Xeon).", "r²SCAN+rVV10 single point with independent-particle optics (60 atoms, 32 k-points, 1 k-point for the optics, 78 empty bands): 54 s on 16 vCPUs (Intel Xeon).", "Together these used 60 vCPU-minutes."]}}